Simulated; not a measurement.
{"fragment": "SiH2Cl", "formula": "SiH2Cl", "covered_by": "Br*, 12 in the cell, or 8.8 a nm²", "face": "C54-TiSi₂(111)", "about": "Part of a network of reactions for the thermal atomic layer deposition of TiSi2 on itself. The slab was cut from the crystal at rev-vdW-DF2's lattice (a = 4.805, b = 8.267, c = 8.541 Å), and is 6.9 Å thick, with its lowest 42% of atoms held and Si outermost. In rev-vdW-DF2 it had the lowest surface energy of 26 endings of 9 low-index faces that aren't polar, each in its smallest cell, at chemical potentials midway between those of the film's equilibria with its two neighbouring solids. In rev-vdW-DF2's tests of this slab with Cl, CO and an adatom, a finer k-mesh than the energies' moved an energy of adsorption by up to 0.01 eV (1.1%), a wider cell (where the site was the same) by 0.006 eV (0.5%), and more held layers by 0.04 eV (3.5%), where the percentages are of those energies' mean size. The film is taken to be this form of the crystal, though it may grow in another, or be amorphous.", "method": "Plane-wave PAW DFT in our DFT code. rev-vdW-DF2 made the structures and vibrations, from starts that learned potentials proposed, and r²SCAN+rVV10, optB88-vdW and RPBE are single points on those structures. optB88-vdW is close kin to rev-vdW-DF2, so their agreement shows little. RPBE has no dispersion, so it binds large fragments too weakly, to the slab and to each other. A star marks what is adsorbed. Energies are electronic, with no zero-point energy unless they say so. PET-MAD ran with D3 dispersion. The slab is Ti24Si48, with its lowest 30 atoms held, in a cell of 1.36 nm² by 25 Å, with a dipole correction. Its k-mesh is 2×2 shifted for structures and 3×3 for energies, which are extrapolated from a Gaussian smearing of 0.2 eV. Each energy had a search for lower electronic states. rev-vdW-DF2's also tested for a magnet, and the other methods have spin only where it found one. In a bond or a structure the slab's atoms are marked (s) and the layer's (l), and z is from the slab's highest atom under the layer alone. Atoms count as bonded within 1.22 times the sum of their covalent radii plus 0.1 Å, and hollows of different stacking aren't told apart. Wavenumbers are with the slab held still, so by the reduced mass the stretch of a bond to one of its atoms is too low, by up to about half where that atom is much the lighter. The layer is held still too, so the stretch of a heavy atom's bond to one of its light atoms can be several times too low. The layer's copies are spectators, and whatever the equation names is added to them. Every structure has that same count, which stay whole on the slab but are arranged anew, and its energy is taken against the layer alone, as its own search arranged it, which needn't be the lowest way. What is added can squeeze the spectators into the rest of a small cell, which can cost more than on a wide face at this coverage. Only a metal atom that is added, bare or in a complex, may bond to spectators, and not if one of its ligands is their like. Any other bond to one counts as another species, and so as another step. Whether such a layer would form, or last at a process's temperature, isn't tested here.", "the_layer_alone_in_rev-vdW-DF2": {"copies_by_their_bonds": {"Br to 1 Si and 1 Ti": 5, "Br to 1 Si": 4, "Br to 1 Si and 2 Ti": 2, "Br to 2 Si and 1 Ti": 1}, "it_rebuilds_the_face": "It moves atoms of the slab by up to about 1.8 Å."}, "known_errors": ["Against 9 binding energies of H, O and small molecules on Ru, Rh and Ir, derived from measurements, the mean absolute error was 0.33 eV (29% of the mean size) in rev-vdW-DF2, 0.49 (43%) in r²SCAN+rVV10, 0.33 (29%) in optB88-vdW and 0.29 (25%) in RPBE. In rev-vdW-DF2, all of them were too strong. RPBE's error is mostly that of NH₃ and two alkanes, which it binds too weakly or not at all. In rev-vdW-DF2, 7 differences between them of over 0.2 eV (0.61 on average) were 25% off, and 100% had the right sign. So rev-vdW-DF2 missed our pass mark (0.2 eV and 25%, with differences under 50% off and 85% right in sign). Trends between faces are barely tested. No measured case had a halogen, a precursor or a large ligand, or was on Mo or a compound.", "That check is of clean faces. Among spectators only two values were checked, water's binding among O on Ru and CO's barrier to burning among O on Rh (with 0.44 of a layer, against the measured 0.5), and the mean absolute error was 0.18 eV (20% of the mean size) in rev-vdW-DF2, 0.33 (37%) in r²SCAN+rVV10, 0.18 (21%) in optB88-vdW and 0.27 (30%) in RPBE. These are too few for a pass.", "A lower arrangement may exist. A fragment that is no step's reactant has seldom had such a start.", "Of 161 random states and tops on covered faces, a search twice as long from another seed found one lower by over 0.1 eV for 29 (18%), by 1.12 eV at most, and only a higher one for 25. It found one for 1 of the 2 that had none.", "In 14 random cases with no spin in the narrower cells, VASP's r²SCAN+rVV10 gave the saddles' heights over their two ends within 0.008 eV of this program's on average (1.0% of their mean size), and 0.04 eV at worst."], "search": "The learned potential PET-MAD relaxed 68 starts, and then 32 changes to the lowest. Some were set aside, as a spectator rose out of contact with the slab (23 starts); one of the slab's atoms left its site (12 starts); it bonded to a spectator (5 starts). Another learned potential relaxed the lowest again. DFT relaxed 3 of the proposed structures.", "reaction": "SiH4(g) + HCl(g) → SiH2Cl* + 1.5 H2(g)", "its_energy_eV": {"covered": {"rev-vdW-DF2": -0.59, "r²SCAN+rVV10": -0.56, "optB88-vdW": -0.84, "RPBE": 0.22, "range": "1.06 eV, 192% of their mean size (0.28 eV without RPBE)", "signs": "differ, but only by RPBE's"}, "clean": {"rev-vdW-DF2": -1.35, "r²SCAN+rVV10": -1.34, "optB88-vdW": -1.35, "RPBE": -0.68}}, "rise_from_the_clean_face_eV": {"rev-vdW-DF2": 0.76, "r²SCAN+rVV10": 0.78, "optB88-vdW": 0.51, "RPBE": 0.9, "range": "0.39 eV, 53% of their mean size (0.27 eV without RPBE)", "signs": "agree"}, "in_rev-vdW-DF2": {"bonded": "Si to 1 Si", "bonded_on_the_clean_face": "Si to 2 Si and 1 Ti", "bonds_to_the_slab_Å": {"Si1–Si(s)": [2.4]}, "own_bonds_Å": {"Si1–H2": 1.49, "Si1–H3": 1.49, "Si1–Cl4": 2.08}, "bader_charge_e": 0.12, "bader_charges_e": {"Si1": 2.11, "H2": -0.62, "H3": -0.63, "Cl4": -0.74}, "work_function_eV": {"the_layer_alone": 5.2, "with_it": 5.26}, "wavenumbers_cm-1": "64 76 120 148 262 466 511 724 774 871 2149 2189", "to_the_nearest_spectators_Å": ["Si1–Br(l) 3.24", "H3–Br(l) 3.27", "Si1–Br(l) 3.35"], "structure_Å": "Si1 0.00 0.00 2.37; H2 0.23 1.25 3.14; H3 1.19 -0.42 1.58; Cl4 -0.35 -1.44 3.82; Si(s) -1.98 0.43 1.07; Br(l) 1.21 2.49 0.68; Br(l) 3.43 -2.75 1.10; Br(l) -0.67 -2.88 0.80"}, "doubts": ["Some of these results are doubtful; see the notes after them."], "notes_on_the_results": {"doubts": ["SiH2Cl*, with the layer, moves an atom of the slab by about 2.26 Å, so it doesn't simply lie on the face as that was cut.", "The layer itself may not last. In rev-vdW-DF2 a structure of it in which one of the slab's atoms left its site lay 0.65 eV lower, and was set aside."]}, "run_times": ["a search for a fragment's layers with the learned potential PET-MAD (96 atoms): 2,700 s on 16 vCPUs (AMD EPYC).", "anneals by molecular dynamics, and relaxations with a learned potential, and not DFT (84 atoms): 110 s on one shared H100.", "relaxations with a learned potential, and not DFT, 2 runs (84 to 88 atoms): 2 to 3 s each on one shared H100.", "rev-vdW-DF2 relaxation of a slab in our DFT code, 8 runs (84 to 88 atoms): 79 to 393 s each on 16 vCPUs (AMD EPYC, Intel Xeon).", "rev-vdW-DF2 single point on a slab in our DFT code, with a search for lower electronic states, 4 runs (84 to 88 atoms): 20 to 773 s each on 16 vCPUs (AMD EPYC, Intel Xeon).", "a search for a fragment's poses with the learned potential PET-MAD (76 atoms): 168 s on 16 vCPUs (AMD EPYC).", "a search for a fragment's poses among spectators with the learned potential PET-MAD (88 atoms): 425 s on 16 vCPUs (Intel Xeon).", "r²SCAN+rVV10 single point on a slab in our DFT code, with a search for lower electronic states, 2 runs (84 to 88 atoms): 127 to 221 s each on 16 vCPUs (AMD EPYC, Intel Xeon).", "optB88-vdW single point on a slab in our DFT code, with a search for lower electronic states, 2 runs (84 to 88 atoms): 135 to 163 s each on 16 vCPUs (Intel Xeon).", "RPBE single point on a slab in our DFT code, with a search for lower electronic states, 2 runs (84 to 88 atoms): 41 to 85 s each on 16 vCPUs (AMD EPYC, Intel Xeon).", "rev-vdW-DF2 force constants of an adsorbate by finite differences in our DFT code (88 atoms): 299 s on 16 vCPUs (AMD EPYC)."]}